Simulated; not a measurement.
{"formula": "ZnIn2SnSb4", "space_group": "I-42m", "property": "Mössbauer parameters", "of": {"nucleus": "121Sb"}, "method": {"name": "r²SCAN+rVV10", "program": "dft", "known_error": "In our tests its isomer shifts missed 16 measured ones by 0.5 mm/s on average, and its quadrupole couplings missed 83 measured ones of various elements, three of them Sb's, by 10% in the median."}, "notes": ["The parameters are for atoms at rest. The coupling is eQVzz, for a tabulated quadrupole moment Q of −543 mb (Stone, IAEA, INDC(NDS)-0833, 2021).", "The isomer shift is against InSb, from the density at the nucleus by a straight line that is fitted to measured shifts. In our tests that line put InSb itself at +0.47 mm/s, and not at zero. How well it ranks similar crystals hasn't been tested.", "Spin–orbit coupling is left out, which can move the gradients at and beside In, Sn and Sb. In our tests it moved some heavy elements' by next to nothing, and Bi's in Bi₂Se₃ by over half.", "The remaining notes are on the crystal's structure and ground state.", "With spin–orbit coupling a gap in r²SCAN+rVV10 is usually too narrow, so it needn't be nearer the real one than the gap without."], "caution": "The crystal's structure or ground state is in some doubt; see the notes after the results.", "values": {"sites": {"Sb": {"isomer_shift_mm_per_s": 0.24, "quadrupole_coupling_mm_per_s": -8.16, "Vzz_1e21_V_per_m2": 18.6, "asymmetry": 0.53, "Vzz_axis": "towards a neighbouring Sn"}}}, "structure": {"cell": {"a": 6.397, "c": 12.845}, "sites": [["Zn", "2a", 0, 0, 0], ["In", "4d", 0, 0.5, 0.25], ["Sn", "2b", 0, 0, 0.5], ["Sb", "8i", 0.2374, 0.2374, 0.1201]], "relaxed_in": "r²SCAN+rVV10", "starting_structure": "a calculated one, made by putting other elements into a structure from the Materials Project or the Crystallography Open Database and relaxing it with the learned potential PET-OMat"}, "ground_state": {"method": "r²SCAN+rVV10", "program": "dft", "energy_above_hull_meV_per_atom": 5, "magnetic_order": "none"}, "notes_on_the_results": {"notes": ["By Löwdin's projections, Sb's valence shell holds 1.58 s and 3.66 p electrons, of which the p orbital along the axis of Vzz holds 1.06 electrons, and the two across it 1.30 each on average. These counts move charge from anions to cations, so they compare only between sites with like neighbours, and to about 0.03 electron. They can explain a change of tens of percent in a gradient, but no smaller one. In a few test crystals an s electron was worth about −19 mm/s of shift, and a p electron +1.", "The remaining notes are on the crystal's structure and ground state.", "In r²SCAN+rVV10, a gap as narrow as this crystal's is often half the real one, or less."]}, "run_times": {"this_property": ["r²SCAN+rVV10 single point with electric field gradients (8 atoms, 147 k-points): 12 s on 4 vCPUs (AMD EPYC).", "r²SCAN+rVV10 single point (8 atoms, 147 k-points): 16 s on 4 vCPUs (AMD EPYC).", "Together these used 1.9 vCPU-minutes."]}}